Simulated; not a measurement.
{"formula": "NaEuTi2O6", "space_group": "Pmn2_1", "property": "Mössbauer parameters", "of": {"nucleus": "151Eu"}, "method": {"name": "r²SCAN", "program": "dft", "known_error": "In our tests its isomer shifts missed 26 measured ones by 1.3 mm/s on average, of a range of 14."}, "notes": ["The parameters are for atoms at rest. Velocities are for the γ ray of 21.54 keV. The coupling is eQVzz, for the ground level's tabulated quadrupole moment Q of +903 mb (Stone, IAEA, INDC(NDS)-0833, 2021).", "The isomer shift is against EuF₃, from the density at the nucleus by a straight line that is fitted to the measured shifts of 26 sites. It spreads the shifts of Eu(II) about half as widely again as they are measured. For Eu(III) it has held only in oxides and a fluoride. Beside Cl and Br, r²SCAN left that ion partly divalent, and its shift 4 mm/s too low. We haven't compared this nucleus's calculated couplings with measured ones.", "Spin–orbit coupling is left out, which can move the gradients at and beside Eu. In our tests it moved some heavy elements' by next to nothing, and Bi's in Bi₂Se₃ by over half.", "The gradients are those of the magnetic state, whose order, uneven filling of the orbitals or slight distortion can give a site a gradient or an asymmetry that the structure's symmetry forbids.", "The remaining notes are on the crystal's structure and ground state.", "r²SCAN puts Eu's filled 4f levels too high, which narrows the gap of a compound of divalent Eu or closes it, and its volume can be 5% too small. It also binds trivalent Eu too weakly, by about 0.6 eV for each Eu atom beyond its usual error, in our test against measurement.", "Beside the open 4f shell of trivalent Ce, Eu or Yb, the gap in r²SCAN usually opens at the 4f levels, and was 4 to 8 times too narrow in our tests on five oxides.", "r²SCAN can choose the wrong magnetic order, or give one to a crystal that really has none."], "caution": "The crystal's structure or ground state is in some doubt; see the notes after the results.", "structure": {"cell": {"a": 7.655, "b": 5.451, "c": 5.353}, "sites": [["Na", "2a", 0, 0.2239, 0], ["Eu", "2a", 0, 0.7001, 0.496], ["Ti", "4b", 0.2477, 0.2394, 0.4898], ["O", "2a", 0, 0.2655, 0.5651], ["O", "2a", 0, 0.7701, 0.925], ["O", "4b", 0.2102, 0.9476, 0.3058], ["O", "4b", 0.2196, 0.4571, 0.2149]], "relaxed_in": "r²SCAN", "starting_structure": "a calculated one from the Alexandria database"}, "values": {"sites": {"Eu": {"isomer_shift_mm_per_s": 0.5, "quadrupole_coupling_mm_per_s": null}}}, "ground_state": {"method": "r²SCAN", "program": "dft", "energy_above_hull_meV_per_atom": 25, "magnetic_order": "ferromagnetic"}, "notes_on_the_results": {"notes": ["At Eu the calculation gives a quadrupole coupling eQVzz of −15.00 mm/s, from Vzz = −11.9 at 56° to its shortest bond (to O) and η = 0.70, with Vzz in 10²¹ V/m².", "No quadrupole coupling is given as a value, since the f shell isn't half full, and this calculation can't be relied on for which of its orbitals are filled.", "No hyperfine field is given, since in our tests at Eu and Gd its contact part was 3 to 8 times the whole measured field.", "The remaining notes are on the crystal's structure and ground state.", "The crystal lies 25 meV per atom above another structure of this formula, one from our own calculations in space group Pmc2_1.", "Its Eu has a moment of about 6 μB, which marks it as trivalent, or nearly so. The real trivalent ion has no moment in its ground state, since its orbital moment, which is left out here, cancels its spin. r²SCAN also puts its one empty majority-spin 4f level at or just above the Fermi level, which closes any real gap or makes it far too narrow."]}, "run_times": {"this_property": ["r²SCAN single point with electric field gradients (20 atoms, 192 k-points, spin-polarised): 2.5 min on 16 vCPUs (Intel Xeon)."]}}